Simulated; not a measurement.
{"formula": "AgHg2I", "space_group": "R3m", "property": "refractive index and optical absorption", "method": {"name": "r²SCAN+rVV10 by independent particles, moved to HSE06's gap, without excitons, local fields, phonons or spin–orbit coupling", "program": "dft", "known_error": "In our tests on 54 crystals with direct gaps over 1.2 eV, it missed the refractive index measured below the gap by 3% on average, while Abbe numbers were about a quarter too high, and absorption near the edge was often only half the measured."}, "notes": ["If p, d or f levels of Hg and I form a band edge, spin–orbit coupling mixes them, which can shrink the spread between polarisations.", "The onsets share the error of HSE06's gap. In our tests on 80 compounds of Cu or Ag, HSE06 missed the measured gap by 0.35 eV on average, and was usually too narrow.", "The remaining notes are on the crystal's structure and ground state.", "The ground state's two gaps alone don't show whether spin–orbit coupling has inverted the bands.", "r²SCAN+rVV10 puts Cu's and Ag's filled d levels too high, so such a compound's gap is typically 0.6 to 1.1 eV too narrow, and can close.", "With spin–orbit coupling a gap in r²SCAN+rVV10 is usually too narrow, unless the bands are inverted, so it needn't be nearer the real one than the gap without."], "caution": "Some of these results are doubtful; see the notes after them.", "values": {"refractive_index_at_long_wavelengths": 3.0, "electronic_permittivity": 8.98, "refractive_index_at_589_nm": 3.04, "refractive_index_at_589_nm_by_polarisation": {"across c": 3.1, "along c": 2.99}, "birefringence_at_long_wavelengths": 0.097, "birefringence_at_589_nm": 0.106, "abbe_number": null, "onset_of_direct_absorption_at_1_per_μm_eV": 0.85, "onset_above_band_gap_eV": 0.26, "onset_of_direct_absorption_at_10_per_μm_eV": 1.69, "direct_absorption_at_589_nm_per_μm": 28, "efficiency_of_an_ideal_solar_cell_0.5_μm_thick_by_direct_absorption_percent": 14.5}, "structure": {"cell": {"a": 4.897, "c": 19.727}, "sites": [["Ag", "3a", 0, 0, 0], ["Hg", "3a", 0, 0, 0.143], ["Hg", "3a", 0, 0, 0.8538], ["I", "3a", 0, 0, 0.6564]], "relaxed_in": "r²SCAN+rVV10", "starting_structure": "a calculated one from the Alexandria database"}, "ground_state": {"method": "r²SCAN+rVV10", "program": "dft", "energy_above_hull_meV_per_atom": 120, "magnetic_order": "none"}, "notes_on_the_results": {"notes": ["Every transition is moved up by 0.17 eV, which makes the least direct gap 0.72 eV, as in HSE06. The band gap in HSE06 is 0.59 eV, and without phonons nothing is absorbed between the two.", "The transition across r²SCAN+rVV10's least direct gap, at Γ, is allowed: its Kane energy 2|p|²/m is 2.35 eV, as a mean over polarisations (0.00 across c and 7.1 along c).", "Some polarisation reaches 1 per μm at 0.74 eV, and at 1.63 eV all of them do, a spread of 0.89 eV. By axis, it is first reached at 1.63 eV across c and 0.74 eV along c.", "Up to 8 eV, the mean ε₂, smoothed by 0.1 eV, has 5 peaks, of which the lowest in energy and the most prominent are 8.1 at 2.0 eV, 9.8 at 3.2 eV, 13 at 3.8 eV and 12 at 4.3 eV.", "Light of 589 nm lies above the direct gap, so the index there is the real part of a complex one, which we haven't tested and which can change fast with the wavelength. The mean index doesn't rise from 656 nm to 486, where it is 3.47 and 2.86, so it has no Abbe number.", "Sunlight (AM1.5G) offers 62.6 mA/cm² above the band gap of 0.59 eV, of which a film 500 nm thick on a mirror, with no reflection at its front, absorbs 49.4 by direct transitions. With only the radiative loss of a perfect absorber with that gap, a film's efficiency would be 14.5%.", "Spin–orbit coupling, which is left out, narrows the band gap by 0.20 eV, but hardly changes the least direct one. A solar cell's efficiency could be far from this one.", "The remaining notes are on the crystal's structure and ground state.", "Another structure of this formula, one from Alexandria in space group Cm, lies 52 meV per atom below the crystal."]}, "run_times": {"this_property": ["HSE06 single point with band energies (4 atoms, 108 k-points, bands at 2 k-points): 16 s on 16 vCPUs (AMD EPYC).", "HSE06 single point (4 atoms, 108 k-points): 20 s on 16 vCPUs (Intel Xeon).", "r²SCAN+rVV10 single point with independent-particle optics (4 atoms, 245 k-points, 63 bands, k·p interpolation between the k-points): 60 s on 4 vCPUs (Intel Xeon).", "r²SCAN+rVV10 single point with independent-particle optics (4 atoms, 245 k-points, 1 k-point for the optics, 8 empty bands): 37 s on 4 vCPUs (Intel Xeon).", "Together these used 16 vCPU-minutes."]}}